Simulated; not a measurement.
{"material": "amorphous SiO₂/largely crystalline HfO₂ with an oxide layer of 50% Nb and 50% P", "family": "dipole layers between amorphous silica and largely crystalline hafnia", "design": {"dopant": "P", "codopant": "Nb", "share": 50}, "added_cations_1e14_per_cm2": {"Nb": 3.63, "P": 3.63}, "method": "Learned potentials made this structure. NEP89 quenched the two films, and PET-MAD relaxed them, and then, with every mass set to 25 u, melted the middle of the stack at 5000 K, held it at 3200 K for 4.5 ps, cooled it to 1400 K in 9 ps and then to 100 K, and relaxed it. r²SCAN at 500 eV (PAW, Γ point, dipole correction) then relaxed it for up to 12 steps, towards 0.12 eV/Å. Atoms tagged 0 stayed where the potentials put them, and those tagged 2 moved as one body. The undoped stacks' and crystalline oxides' values were calculated beforehand in the DFT code, with the same PAW files. A threshold shift is the vacuum step of a blank, which is the same stack with a layer of HfO₂, less this stack's. In trials with P alone, no chain of bonds joined the silica to the hafnia in 3 of 16 cells. The shift of such a cell is that of two separate faces with the oxide between them, and not of a bonded gate stack.", "check_against_measurements": "This method missed its check: for six elements, differences between mean shifts were 0.32 V off, where 0.25 was allowed and predicting no change gives 0.44. That supports a large change's direction, and not its size. The other quantities are unchecked. No measured shift was compared for Nb. No measured shift was compared for P.", "limits": "There is no silicon channel, gate metal or fixed charge, and the layer was put at the interface by hand. The potentials have no explicit long-range electrostatics. PET-MAD's energies favour large dipoles more than r²SCAN's do, so it probably exaggerates differences between layers. The slab's free faces can set its gap. The melt's height is fixed by an assumed volume for each oxide, which the added thickness mostly repeats.", "note": "This is one small glass. Its step scatters from glass to glass by 0.6 to 1.2 V, depending on the layer, so only the mean of many is a prediction. A state's shares are as the DFT code divides it among the atoms, and another division would give other shares.", "zero_of_the_shifts": "The blank only adds HfO₂ to HfO₂, which should shift nothing, yet its vacuum step lies 0.26 ± 0.05 V from that of the stack with no layer, for an unknown cause. So the zero of these shifts is unsure by about that much, and those from the blank were mostly more negative than the measured ones.", "threshold_shift_of_all_cells_V": {"mean": -0.368, "standard_error": 0.099, "cells": 125, "mean_from_the_stack_with_no_layer": -0.098}, "r2SCAN": {"vacuum_step_hafnia_less_silica_eV": -1.875, "slab_gap_eV": 3.257, "highest_filled_state_shares": {"O": 0.94, "Si": 0.01, "Hf": 0.0, "Nb": 0.01, "P": 0.05}, "lowest_empty_state_shares": {"O": 0.3, "Si": 0.01, "Hf": 0.02, "Nb": 0.67, "P": 0.01}, "threshold_shift_V": 1.328, "largest_force_left_eV_per_angstrom": 0.063, "dopants": {"Nb": {"effective_coordination_number": 4.56, "oxygen_bond_angstrom": 1.91, "share_of_its_oxygens_on_Si": 0.21, "share_of_its_oxygens_on_Hf": 0.32}, "P": {"effective_coordination_number": 3.9, "oxygen_bond_angstrom": 1.535, "share_of_its_oxygens_on_Si": 0.25, "share_of_its_oxygens_on_Hf": 0.31}}, "Si_O_Si_bridges": 44, "oxygens_on_one_Si": 8, "O_O_bonds": 0}, "structure_from_the_learned_potentials": {"cell_angstrom": [10.5, 10.5, 30.0], "elements": "O O Si Si O O O O O Si O O O Si Si Si O O Si O Si O O Si O Si O Si O O O O O O O Si Si O Si O Si Si Si O O O Si Si O Si O O O O Si O O Si O O O O O O Si O O O O O Si O Hf O O O O Hf Hf Hf O O O O O Hf O Hf O Hf O O O O Hf Hf O O Hf O O O Hf Hf Hf O O O O Hf O O Hf O O Hf Hf O O O O O O O O Hf O Hf O O O O Hf O O O Hf Hf O Hf O O Hf O Nb Nb O O P O O O O O O O Nb O O O P O O P O O O P Nb O O O", "tags": "0101110001010011111010110011101101100000001000010100000110111011010100112212122211112121211122221212111212221122211211221221111211121221222112121111111111111111111111111111", "positions_angstrom": [[4.548, 9.423, 6.243], [9.867, 3.466, 9.312], [1.286, 8.733, 8.852], [0.498, 2.384, 9.794], [4.582, 0.862, 13.007], [3.776, 1.491, 10.671], [8.358, 1.677, 8.413], [8.595, 7.397, 7.706], [8.01, 4.345, 7.518], [4.372, 5.608, 10.125], [7.079, 8.586, 5.753], [0.015, 1.188, 10.773], [4.397, 6.359, 8.63], [4.321, 5.8, 7.133], [4.595, 7.956, 12.186], [3.667, 0.311, 11.78], [8.953, 8.588, 10.172], [5.261, 5.359, 14.089], [8.684, 5.788, 11.714], [0.946, 1.65, 8.395], [9.337, 7.31, 9.189], [2.76, 8.645, 8.164], [6.029, 1.547, 9.659], [4.628, 2.452, 13.304], [8.089, 6.135, 5.527], [7.242, 4.876, 6.174], [7.967, 9.536, 12.591], [4.618, 2.376, 9.614], [4.123, 9.304, 11.378], [6.336, 0.711, 5.271], [0.14, 2.593, 13.491], [3.031, 5.29, 10.988], [6.229, 2.314, 7.31], [5.683, 8.575, 13.265], [3.261, 3.188, 12.839], [0.662, 1.818, 6.784], [0.393, 9.435, 6.177], [3.767, 2.085, 8.245], [6.037, 2.273, 5.713], [2.039, 2.406, 6.208], [8.977, 3.139, 7.982], [6.831, 1.205, 8.311], [0.853, 10.451, 11.395], [0.237, 0.528, 5.878], [6.647, 10.227, 7.69], [4.456, 2.57, 5.572], [3.451, 2.866, 6.828], [9.102, 8.696, 11.814], [1.895, 8.942, 5.735], [2.342, 4.066, 11.805], [9.952, 2.892, 6.699], [6.951, 3.549, 5.201], [3.434, 4.455, 7.11], [9.718, 8.455, 5.584], [8.378, 7.651, 6.119], [4.858, 4.008, 9.841], [1.622, 3.206, 10.629], [3.227, 8.516, 6.59], [10.441, 9.462, 12.248], [3.5, 7.334, 13.21], [2.133, 0.35, 12.276], [3.613, 6.975, 6.263], [5.767, 3.282, 12.497], [5.044, 6.8, 11.079], [6.135, 9.835, 6.193], [8.812, 6.021, 10.088], [0.512, 7.299, 9.028], [9.177, 7.175, 12.377], [0.296, 9.447, 7.79], [5.799, 5.492, 6.567], [6.414, 4.519, 13.348], [1.467, 9.57, 10.178], [1.48, 0.166, 23.269], [5.314, 8.92, 22.79], [7.186, 1.068, 14.308], [0.111, 0.17, 24.742], [4.146, 8.229, 18.867], [9.317, 1.916, 24.369], [1.479, 7.166, 23.268], [9.317, 8.914, 24.372], [4.835, 5.851, 16.739], [5.701, 3.797, 17.905], [6.495, 0.068, 21.154], [8.903, 1.741, 18.913], [5.36, 7.169, 24.748], [8.097, 7.15, 19.175], [8.171, 0.166, 24.797], [5.541, 5.543, 20.669], [2.591, 1.916, 22.985], [10.39, 5.425, 20.562], [3.981, 10.47, 20.686], [6.036, 3.633, 21.128], [0.112, 7.169, 24.742], [8.171, 3.667, 24.796], [4.064, 8.915, 24.373], [6.728, 7.166, 23.274], [9.296, 7.142, 20.873], [0.064, 5.422, 22.785], [2.443, 0.317, 19.433], [7.839, 1.916, 22.986], [6.286, 9.343, 18.839], [6.622, 7.303, 20.974], [7.6, 3.358, 18.563], [1.479, 3.666, 23.268], [5.213, 8.847, 20.604], [8.171, 7.165, 24.799], [5.36, 0.168, 24.747], [7.84, 5.417, 22.985], [7.318, 3.644, 14.472], [5.153, 1.784, 20.69], [7.842, 8.916, 22.986], [5.36, 3.668, 24.748], [4.063, 5.416, 24.374], [1.146, 3.613, 21.006], [8.448, 4.371, 17.008], [4.064, 1.915, 24.375], [7.813, 0.157, 19.501], [8.58, 9.405, 15.646], [0.065, 8.92, 22.785], [5.313, 5.421, 22.791], [4.057, 7.091, 21.073], [0.111, 3.668, 24.74], [2.919, 3.667, 24.796], [2.427, 5.775, 15.314], [6.433, 1.723, 19.207], [10.215, 2.004, 20.583], [1.543, 8.925, 19.291], [6.729, 0.165, 23.275], [9.204, 0.228, 20.993], [9.146, 3.802, 20.283], [1.263, 7.231, 21.181], [2.919, 0.166, 24.797], [2.63, 7.154, 19.683], [0.064, 1.921, 22.783], [2.593, 8.916, 22.982], [1.055, 1.771, 19.015], [9.316, 5.416, 24.37], [6.728, 3.667, 23.274], [5.313, 1.922, 22.79], [2.049, 3.558, 18.912], [1.221, 0.217, 21.125], [2.918, 7.166, 24.795], [10.42, 8.964, 20.677], [2.592, 5.416, 22.984], [10.004, 5.166, 16.64], [4.792, 9.3, 17.26], [5.181, 2.466, 14.891], [3.475, 2.307, 19.748], [0.024, 4.043, 13.395], [10.164, 4.774, 14.724], [1.58, 5.49, 19.34], [7.084, 5.365, 19.361], [7.212, 5.434, 12.288], [3.867, 8.167, 16.11], [9.688, 6.066, 18.594], [1.308, 4.784, 12.84], [3.908, 6.54, 14.949], [9.71, 7.108, 16.019], [9.026, 9.027, 19.147], [7.611, 7.572, 17.233], [4.55, 4.72, 17.682], [7.176, 2.183, 16.568], [5.92, 9.858, 15.884], [6.765, 2.304, 15.141], [3.606, 0.127, 17.705], [7.448, 7.568, 14.76], [0.662, 4.013, 17.426], [8.397, 7.895, 15.948], [7.012, 9.53, 14.242], [4.171, 5.351, 19.129], [9.505, 4.502, 12.27], [3.3, 3.909, 17.357]]}, "structure_after_r2SCAN": {"cell_angstrom": [10.5, 10.5, 30.0], "elements": "O O Si Si O O O O O Si O O O Si Si Si O O Si O Si O O Si O Si O Si O O O O O O O Si Si O Si O Si Si Si O O O Si Si O Si O O O O Si O O Si O O O O O O Si O O O O O Si O Hf O O O O Hf Hf Hf O O O O O Hf O Hf O Hf O O O O Hf Hf O O Hf O O O Hf Hf Hf O O O O Hf O O Hf O O Hf Hf O O O O O O O O Hf O Hf O O O O Hf O O O Hf Hf O Hf O O Hf O Nb Nb O O P O O O O O O O Nb O O O P O O P O O O P Nb O O O", "tags": "0101110001010011111010110011101101100000001000010100000110111011010100112212122211112121211122221212111212221122211211221221111211121221222112121111111111111111111111111111", "positions_angstrom": [[4.548, 9.423, 6.243], [9.853, 3.466, 9.312], [1.286, 8.733, 8.852], [0.472, 2.376, 9.782], [4.522, 0.89, 12.961], [3.745, 1.613, 10.676], [8.358, 1.677, 8.413], [8.595, 7.397, 7.706], [8.01, 4.345, 7.518], [4.384, 5.609, 10.096], [7.079, 8.586, 5.753], [-0.007, 1.182, 10.766], [4.397, 6.359, 8.63], [4.321, 5.8, 7.133], [4.516, 8.062, 11.986], [3.627, 0.369, 11.7], [8.976, 8.624, 10.093], [5.067, 5.472, 13.807], [8.586, 5.813, 11.586], [0.946, 1.65, 8.395], [9.348, 7.327, 9.149], [2.76, 8.645, 8.164], [6.016, 1.544, 9.655], [4.511, 2.491, 13.225], [8.089, 6.135, 5.527], [7.242, 4.876, 6.174], [7.88, 9.618, 12.351], [4.632, 2.415, 9.591], [4.111, 9.42, 11.162], [6.336, 0.711, 5.271], [0.057, 2.668, 13.391], [3.065, 5.26, 10.973], [6.229, 2.314, 7.31], [5.551, 8.674, 13.102], [3.112, 3.208, 12.866], [0.662, 1.818, 6.784], [0.393, 9.435, 6.177], [3.767, 2.085, 8.245], [6.037, 2.273, 5.713], [2.039, 2.406, 6.208], [8.977, 3.139, 7.982], [6.831, 1.205, 8.311], [0.819, 10.441, 11.389], [0.237, 0.528, 5.878], [6.647, 10.227, 7.69], [4.456, 2.57, 5.572], [3.451, 2.866, 6.828], [9.063, 8.718, 11.725], [1.895, 8.942, 5.735], [2.279, 4.08, 11.758], [9.952, 2.892, 6.699], [6.951, 3.549, 5.201], [3.434, 4.455, 7.11], [9.718, 8.455, 5.584], [8.378, 7.651, 6.119], [4.907, 4.04, 9.775], [1.601, 3.21, 10.58], [3.227, 8.516, 6.59], [10.397, 9.451, 12.24], [3.317, 7.496, 12.921], [2.111, 0.352, 12.248], [3.613, 6.975, 6.263], [5.6, 3.326, 12.354], [5.024, 6.859, 10.989], [6.135, 9.835, 6.193], [8.768, 6.04, 9.983], [0.512, 7.299, 9.028], [9.078, 7.19, 12.278], [0.296, 9.447, 7.79], [5.799, 5.492, 6.567], [6.241, 4.61, 13.14], [1.445, 9.566, 10.179], [1.27, 0.333, 22.86], [5.105, 9.087, 22.38], [7.129, 1.234, 14.052], [-0.098, 0.337, 24.332], [3.954, 8.392, 18.472], [9.107, 2.082, 23.96], [1.269, 7.333, 22.858], [9.107, 9.081, 23.962], [4.677, 6.014, 16.404], [5.512, 3.923, 17.525], [6.297, 0.227, 20.756], [8.721, 1.915, 18.562], [5.15, 7.336, 24.339], [7.875, 7.339, 18.846], [7.962, 0.332, 24.388], [5.337, 5.701, 20.263], [2.382, 2.083, 22.576], [10.197, 5.601, 20.168], [3.783, 10.636, 20.273], [5.85, 3.791, 20.708], [-0.098, 7.336, 24.333], [7.962, 3.833, 24.387], [3.854, 9.082, 23.964], [6.518, 7.333, 22.865], [9.087, 7.319, 20.514], [-0.145, 5.589, 22.375], [2.246, 0.49, 19.019], [7.63, 2.083, 22.576], [6.119, 9.462, 18.476], [6.412, 7.47, 20.588], [7.407, 3.517, 18.212], [1.27, 3.833, 22.859], [5.005, 9.012, 20.21], [7.961, 7.332, 24.389], [5.15, 0.335, 24.337], [7.631, 5.584, 22.576], [7.186, 3.79, 14.264], [4.954, 1.94, 20.283], [7.632, 9.082, 22.576], [5.15, 3.835, 24.339], [3.854, 5.582, 23.965], [0.955, 3.788, 20.61], [8.21, 4.606, 16.688], [3.855, 2.082, 23.966], [7.631, 0.321, 19.11], [8.474, 9.565, 15.365], [-0.145, 9.087, 22.376], [5.104, 5.588, 22.381], [3.847, 7.258, 20.67], [-0.098, 3.834, 24.331], [2.709, 3.834, 24.387], [2.224, 5.986, 15.067], [6.233, 1.857, 18.815], [10.033, 2.167, 20.184], [1.346, 9.097, 18.894], [6.519, 0.332, 22.865], [9.01, 0.388, 20.605], [8.955, 3.981, 19.915], [1.064, 7.398, 20.772], [2.71, 0.333, 24.387], [2.427, 7.325, 19.275], [-0.145, 2.088, 22.374], [2.383, 9.083, 22.572], [0.872, 1.938, 18.623], [9.106, 5.583, 23.961], [6.518, 3.833, 22.865], [5.103, 2.088, 22.381], [1.874, 3.73, 18.516], [1.022, 0.392, 20.721], [2.709, 7.333, 24.386], [10.229, 9.133, 20.271], [2.382, 5.583, 22.574], [9.801, 5.342, 16.366], [4.603, 9.484, 16.902], [5.113, 2.557, 14.783], [3.287, 2.475, 19.355], [-0.094, 4.108, 13.224], [9.981, 4.905, 14.484], [1.393, 5.661, 18.941], [6.873, 5.543, 18.977], [7.09, 5.467, 12.081], [3.724, 8.358, 15.734], [9.492, 6.253, 18.267], [1.185, 4.855, 12.68], [3.718, 6.697, 14.641], [9.625, 7.29, 15.709], [8.848, 9.192, 18.758], [7.487, 7.713, 16.891], [4.365, 4.852, 17.299], [7.166, 2.302, 16.333], [5.825, 10.032, 15.612], [6.705, 2.431, 14.922], [3.41, 0.313, 17.314], [7.376, 7.718, 14.446], [0.43, 4.137, 17.11], [8.304, 8.052, 15.637], [6.907, 9.685, 13.984], [3.962, 5.465, 18.75], [9.386, 4.497, 12.09], [3.116, 4.056, 16.941]]}, "run_times": ["melt and quench of 2 cells with the learned potential PET-MAD, 64 runs (172 atoms): 2,159 to 6,848 s each on 4 vCPUs (AMD EPYC, Intel Xeon).", "r²SCAN relaxation, 127 runs (172 atoms): 137 to 785 s each on 16 vCPUs (AMD EPYC, Intel Xeon).", "HSE06 single point, 4 runs (172 atoms): 536 to 922 s each on 16 vCPUs (AMD EPYC, Intel Xeon)."]}